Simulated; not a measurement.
{"formula": "Ni12SnSb3", "space_group": "P4/mmm", "property": "Bader charges", "method": {"name": "r²SCAN, with Bader's analysis of the density", "program": "our DFT code", "known_error": "In our tests on over 100 crystals, our DFT code's and VASP's mean charges of an element differed by 0.01 e in the median, and by about 0.3 e at most, in perchlorates, where our DFT code's match a calculation with all the electrons."}, "notes": ["Sites are numbered by element in the order of the structure's list, and are given only where an element's atoms differ by 0.05 e or more.", "A Bader charge is not an oxidation state: in a salt it's usually smaller, and in an alloy it also counts how the atoms share the space.", "Our own script averages the atoms' charges, and gives any maximum of the density on a bond between two like atoms of a non-metal or metalloid to those atoms.", "Electrons between the atoms, as in an electride, count as an atom's unless the density has a maximum there.", "The values leave out spin–orbit coupling."], "structure": {"cell": {"a": 3.69, "c": 14.761}, "sites": [["Ni", "1a", 0, 0, 0], ["Ni", "1b", 0, 0, 0.5], ["Ni", "2g", 0, 0, 0.2513], ["Ni", "4i", 0, 0.5, 0.126], ["Ni", "4i", 0, 0.5, 0.3751], ["Sn", "1c", 0.5, 0.5, 0], ["Sb", "1d", 0.5, 0.5, 0.5], ["Sb", "2h", 0.5, 0.5, 0.2493]], "relaxed_in": "r²SCAN", "starting_structure": "a calculated one from the Alexandria database"}, "values": {"mean_charges_e": {"Ni": -0.13, "Sn": 0.56, "Sb": 0.32}, "charges_of_unlike_sites_e": {"Ni1": -0.18, "Ni2": -0.1, "Ni3": -0.11, "Ni4": -0.15, "Ni5": -0.1}, "mean_basin_volumes_Å3": {"Ni": 11.5, "Sn": 14.9, "Sb": 16.2}}, "ground_state": {"method": "r²SCAN", "program": "our DFT code", "energy_above_hull_meV_per_atom": 27, "magnetic_order": "none"}, "run_times": {"this_property": ["Our DFT code, r²SCAN single point with Bader charges (16 atoms, 1,014 k-points): 95 s on 16 vCPUs (Intel Xeon)."]}}